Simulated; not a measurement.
{"formula": "RbSr2SbCl8", "space_group": "P2/m", "property": "electric field gradients and quadrupole couplings", "method": {"name": "r²SCAN+rVV10", "program": "dft", "known_error": "In our tests on 74 crystals, 83 quadrupole couplings of various elements lay typically 10% from the measured ones, and within 25% four times in five, though small ones can be far off."}, "notes": ["The gradients are for atoms at rest. Vzz is the tensor's principal value of largest size. A coupling is the size of eQVzz/h, for the isotope's tabulated quadrupole moment Q (Stone, IAEA, INDC(NDS)-0833, 2021). A site's number counts its element's sites in the structure's order.", "Spin–orbit coupling is left out, which can move the gradients at and beside Sb. In our tests it moved some heavy elements' by next to nothing, and Bi's in Bi₂Se₃ by over half.", "The remaining notes are on the crystal's structure and ground state.", "The gap of a halide in r²SCAN+rVV10 is typically 25 to 35% too narrow, by our tests.", "With spin–orbit coupling a gap in r²SCAN+rVV10 is usually too narrow, so it needn't be nearer the real one than the gap without."], "structure": {"cell": {"a": 6.597, "b": 9.038, "c": 6.381, "beta": 89.57}, "sites": [["Rb", "1a", 0, 0, 0], ["Sr", "2l", 0.5, 0.2496, 0.5], ["Sb", "1b", 0, 0.5, 0], ["Cl", "2m", 0.2547, 0, 0.5923], ["Cl", "2n", 0.2384, 0.5, 0.6502], ["Cl", "4o", 0.2474, 0.2907, 0.1336]], "relaxed_in": "r²SCAN+rVV10", "starting_structure": "a calculated one from the Alexandria database"}, "values": {"sites": {"Rb": {"Vzz_1e21_V_per_m2": 4.24, "asymmetry": 0.61, "isotope": "87Rb", "quadrupole_coupling_size_MHz": 13.7, "highest_NQR_line_MHz": 7.26}, "Sr": {"Vzz_1e21_V_per_m2": 4.55, "asymmetry": 0.45, "isotope": "87Sr", "quadrupole_coupling_size_MHz": 33.5, "highest_NQR_line_MHz": 5.5}, "Sb": {"Vzz_1e21_V_per_m2": 6.01, "asymmetry": 0.14, "isotope": "121Sb", "quadrupole_coupling_size_MHz": 78.9, "highest_NQR_line_MHz": 23.6}, "Cl1": {"Vzz_1e21_V_per_m2": 2.94, "asymmetry": 0.61, "Vzz_axis": "along b", "isotope": "35Cl", "quadrupole_coupling_size_MHz": 5.8, "highest_NQR_line_MHz": 3.08}, "Cl2": {"Vzz_1e21_V_per_m2": 10.9, "asymmetry": 0.5, "Vzz_axis": "towards a neighbouring Sb", "isotope": "35Cl", "quadrupole_coupling_size_MHz": 21.6, "highest_NQR_line_MHz": 11.2}, "Cl3": {"Vzz_1e21_V_per_m2": 11.3, "asymmetry": 0.26, "Vzz_axis": "towards a neighbouring Sb", "isotope": "35Cl", "quadrupole_coupling_size_MHz": 22.4, "highest_NQR_line_MHz": 11.3}}}, "ground_state": {"method": "r²SCAN+rVV10", "program": "dft", "energy_above_hull_meV_per_atom": 102, "magnetic_order": "none"}, "notes_on_the_results": {"notes": ["By Löwdin's projections, Cl1's p orbital along the axis of Vzz holds 1.83 electrons, and the two across it 1.87 each on average; Cl2's p orbital along the axis of Vzz holds 1.69 electrons, and the two across it 1.89 each on average; Cl3's p orbital along the axis of Vzz holds 1.69 electrons, and the two across it 1.91 each on average. These counts move charge from anions to cations, so they compare only between sites with like neighbours, and to about 0.03 electron. In our tests such counts followed large changes of a gradient, but not always those of about 10%."]}, "run_times": {"this_property": ["r²SCAN+rVV10 single point with electric field gradients (12 atoms, 96 k-points): 5 s on 16 vCPUs (AMD EPYC).", "r²SCAN+rVV10 single point (12 atoms, 96 k-points): 8 s on 16 vCPUs (Intel Xeon).", "Together these used 3.5 vCPU-minutes."]}}